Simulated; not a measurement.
{"property": "formation energy and charge levels of a defect in a 2D semiconductor or insulator", "host": "monolayer MoTe₂ (2H)", "formula": "MoTe2", "defect": "Se on a site of Te beside Se on a site of Te in the same plane of atoms", "symbol": "Se_Te–Se_Te", "series": ["Atoms on a site of Te, beside another of the same in the same plane of atoms, in monolayer MoTe₂, with what is put in changing", "Monolayers with Se on the site of an anion beside Se on the site of an anion in the same plane of atoms, with the host changing"], "method": "Plane-wave PAW DFT in our DFT code, on a free-standing monolayer that repeats only in its plane, with no symmetry and no vibrations. r²SCAN+rVV10 made 62 rough relaxations in a cell of 36 sites at one k-point, from different sites, remade bonds, random moves and net spins, and from the lowest neutral shapes among 120 relaxations in a learned potential. The search had no starts from the learned potential PET-MAD. In 3,051 other cases its starts gave a neutral form over 0.1 eV (4% of a typical gap) below the other first starts' in 1.0%, and such a form of another defect in 2.4%. That test covered only neutral states. r²SCAN+rVV10 relaxed the lowest few at each charge in the main cell of 108 sites at Γ, and HSE06, which has no dispersion here, relaxed the lowest few of those, and each charge's shape at the next. r²SCAN+rVV10 also tried HSE06's lowest. rev-vdW-DF2 relaxed only r²SCAN+rVV10's lowest, or failing that HSE06's. Each of these three functionals has its own lattice, which is held. Forces were brought under 0.025 eV/Å. The charges from −2 to +2 were tried. The screened hybrid is a single point on HSE06's structure. It is r²SCAN with a share of exact exchange that follows the sheet's calculated screening, from 5% at short range to 100% at long range. Spin–orbit coupling is only in the values that name it, which are single points with any moment along the normal. Each listed charge's lowest state in the main cell was tested by our DFT code's search for lower electronic states. A charged cell is corrected to a lone defect by our own form of the dielectric-slab correction (after Komsa and others, Phys. Rev. X 4, 031044), with r²SCAN+rVV10's static polarisabilities and the far atoms' potentials.", "lab_check_and_known_error": "This kind missed its lab check for levels, sites and ionisation energies, and passed it for the type of doping. The levels were measured by tunnelling in Mo and W dichalcogenides on substrates, while these sheets are free, and are themselves uncertain by 0.1 to 0.35 eV. With spin–orbit shifts added, HSE06's one-electron levels missed 21 measured depths by 0.30 eV on average (14% of the gap, against a mark of 10%), mostly by being shallower, and ordered 87% of clearly different pairs rightly. Its charge transition levels missed 12 by 0.29 eV (15%), the screened hybrid's by 0.27 (14%), and both ordered only 55% rightly. HSE06 had the measured type of doping in 24 of 26 cases, and the site, shape or spin in 10 of 14, some of them measured on thicker crystals, and two hosts' ionisation energies missed by 3% on average. Before doubtful measurements were set aside those were 25 of 29, 10 of 15 and, for three hosts, 6%. No formation energy was checked against a measurement. In r²SCAN+rVV10, and mostly in Mo and W dichalcogenides, a cell about twice as large moved formation energies and levels by 0.02 eV on average (under 1% of the mean energy or gap), though a shallow carrier's can move by 0.2. In that functional VASP repeated 49 formation energies to 0.02 eV on average (0.7% of their mean size), and 99 levels to under 0.01 eV (0.3% of the gap). In 59 cases from across this kind, a search with three times the starts found an HSE06 state that was over 0.1 eV lower (4% of a typical gap) at 10 of 195 charges, by up to 0.85 eV, though at none in a Mo or W dichalcogenide.", "definitions": "A defect counts as named while its guests stay near their sites and no other atom leaves its own by most of a bond. Other defects of the same atoms, such as swaps, weren't searched in full. Charge transition levels are thermodynamic, between the lowest shapes and spins found at each charge, and include the weakly screened energy of charging a sheet in vacuum. Of the band gaps, only the screened hybrid's and G₀W₀'s have that energy too, so a level just beyond another method's edge (a negative depth) can be inside a free sheet's gap. The screened hybrid's depths can be a few tenths of an eV too large, as its gap is mostly wider than G₀W₀'s and lacks spin–orbit coupling. A substrate or a dielectric would narrow the gap, and make donors and acceptors shallower. A carrier spreads over the cell if its mean weight on the outer half of the atoms is over 60% of that on all. A charge that is only such a carrier isn't counted, and a method that doesn't hold a charge has no value for its levels. A defect that is positive at mid-gap acts as a donor, and one that is negative as an acceptor, while a neutral one may still be a deep trap. There two charges are given where a level lies within 0.1 eV, and a neutral defect's spread carrier counts as given up. The screening length is 2π times the in-plane polarisability. One-electron levels are Kohn–Sham eigenvalues above that method's valence band, aligned by the far atoms with no charge correction. They're among the ten bands on either side of the last filled one, less those that spread over the cell. Without spin or spin–orbit coupling each holds two electrons. HSE06's solid reservoirs have r²SCAN+rVV10's cells, which are scaled to its own minimum unless they hold layers, chains or molecules. In a limit that is rich in one of the host's elements, the monolayer sets the other's, and no further compound is considered. A method in which the monolayer is unstable against its elements has no such limits. Heights count from the bent sheet, and nearest atoms are in Å from the defect's middle, with z along the normal. Moments are Hirshfeld's. A small v is a vacancy.", "notes": ["At the charge +2, r²SCAN+rVV10 didn't hold a further hole at the defect.", "At the charge +1, r²SCAN+rVV10 didn't hold a further hole at the defect.", "At the charge -1, r²SCAN+rVV10 didn't hold a further electron at the defect.", "At the charge -2, r²SCAN+rVV10 didn't hold a further electron at the defect."], "host_values": {"lattice_constants_Å": {"HSE06": [3.512], "r²SCAN+rVV10": [3.54], "rev-vdW-DF2": [3.538]}, "bonds_in_HSE06_Å": {"Mo–Te": [2.7]}, "band_gap_eV": {"HSE06": 1.57, "screened hybrid": 1.9, "r²SCAN+rVV10": 1.17, "rev-vdW-DF2": 1.11, "r²SCAN+rVV10 with spin–orbit coupling": 1.04, "G₀W₀ from r²SCAN, on HSE06's structure": 1.67}, "valence_band_from_the_vacuum_eV": {"HSE06": -5.22, "screened hybrid": -5.4, "r²SCAN+rVV10": -5.08, "rev-vdW-DF2": -5.08, "r²SCAN+rVV10 with spin–orbit coupling": -4.95}, "static_screening_length_in_r²SCAN+rVV10_Å": 67.6, "carriers_trapped_by_the_perfect_sheet": {"about": "In the same cells and methods, the sheet with no defect was searched for a pair of holes or of electrons that traps itself, from joined atoms and broken bonds, and in HSE06 for a single carrier, from a few distortions. A positive depth means that they are lower trapped than in the band, and a negative one that the state is metastable. No barrier to trapping was calculated, and none of this was checked against a measurement.", "states": [{"carriers": "an electron", "structure_in_HSE06": "No bond is made or broken. The largest moment is 0.78 μB, on Mo.", "transition": "(0/-1)", "below_the_conduction_band_eV": {"HSE06": -0.06, "screened hybrid": 0.02}}, {"carriers": "two electrons", "structure_in_HSE06": "No bond is made or broken. The largest moment is 0.80 μB, on Mo.", "transition": "(0/-2)", "below_the_conduction_band_eV": {"HSE06": -0.33, "screened hybrid": -0.24}}]}, "formation_energy_eV_per_formula_unit": {"HSE06": -1.0, "r²SCAN+rVV10": -0.66, "rev-vdW-DF2": -0.53}}, "formation_energy_when_neutral_eV": {"from solid Se (P3_121) and solid Te (P3_121)": {"HSE06": -1.17, "r²SCAN+rVV10": -1.25, "rev-vdW-DF2": -1.2}, "on the two limits": "They are lower bounds, since a guest's own compounds with the host's elements may form first, which can raise them by several eV.", "Mo-rich, with Se from solid Se (P3_121)": {"HSE06": -2.17, "r²SCAN+rVV10": -1.91, "rev-vdW-DF2": -1.73}, "Te-rich, with Se from solid Se (P3_121)": {"HSE06": -1.17, "r²SCAN+rVV10": -1.25, "rev-vdW-DF2": -1.2}}, "energy_to_part_it_into_its_two_neutral_defects_eV": {"HSE06": -0.01, "r²SCAN+rVV10": -0.01, "rev-vdW-DF2": -0.01}, "charge_with_the_Fermi_level_at_mid_gap": {"HSE06": "0", "screened hybrid": "0", "r²SCAN+rVV10": "0", "rev-vdW-DF2": "0"}, "charges_stable_within_the_gap": {"HSE06": [0], "screened hybrid": [0]}, "charge_transition_levels": [], "agreement_of_the_methods": "HSE06, r²SCAN+rVV10 and rev-vdW-DF2 agree on the sign of the formation energy from the elements, and span 0.08 eV, or 6% of the largest. HSE06, screened hybrid, r²SCAN+rVV10 and rev-vdW-DF2 agree on its charge at mid-gap.", "states": [{"charge": 0, "method": "HSE06", "net_spin_μB": 0, "structure": "One Se lies 0.24 Å inwards from a site of Te, with 3 Mo at 2.53 Å. One Se lies 0.24 Å inwards from a site of Te, with 3 Mo at 2.53 Å. The two sites are 3.51 Å apart, in one plane of atoms. The Se and the other Se are 3.44 Å apart.", "Bader_charges_e": ["Se -0.61", "Se -0.61"], "one_electron_levels_in_the_gap_eV": {"HSE06": [], "r²SCAN+rVV10 with spin–orbit coupling": []}, "nearest_atoms": ["Se 0.86 -1.49 1.49", "Se -0.86 1.49 1.49", "Mo 2.59 -0.53 -0.08", "Mo 0.83 2.50 -0.07", "Mo -0.83 -0.48 -0.10", "Mo 0.87 -3.48 -0.06", "Mo -2.58 2.49 -0.06", "Te 0.88 -1.52 -1.93", "Te -0.88 1.52 -1.92", "Te -2.56 -1.48 1.72", "Te 2.57 1.49 1.72", "Te -2.61 4.51 1.75", "Te 0.86 4.51 1.75", "Te 2.60 -4.51 1.75", "Te 4.34 -1.51 1.75", "Te -0.85 -4.51 1.75", "Te -4.34 1.52 1.75"]}], "run_times": ["r²SCAN+rVV10 single point in our DFT code (36 atoms): 14 s on 4 vCPUs (AMD EPYC).", "r²SCAN+rVV10 rough relaxations of the search, up to eight in turn, in our DFT code, 15 runs (36 atoms): 37 to 1,133 s each on 4 vCPUs (AMD EPYC 9755).", "relaxations with a learned potential, and not DFT (36 atoms): 8 s on one shared H100.", "r²SCAN+rVV10 single point in our DFT code, 3 runs (108 atoms): 43 to 122 s each on 16 vCPUs (AMD EPYC, AMD EPYC 9755).", "r²SCAN+rVV10 relaxation in our DFT code, 6 runs (108 atoms): 151 to 1,077 s each on 16 vCPUs (AMD EPYC 9755).", "HSE06 single point in our DFT code (108 atoms): 14 s on one H100.", "HSE06 relaxation in our DFT code (108 atoms): 14 s on one H100.", "HSE06 search for a lower electronic state in our DFT code (108 atoms): 62 s on one H100.", "r²SCAN+rVV10 search for a lower electronic state in our DFT code (108 atoms): 1,097 s on 16 vCPUs (AMD EPYC 9755).", "screened hybrid single point in our DFT code (108 atoms): 31 s on one H200.", "screened hybrid single point with a search for a lower electronic state in our DFT code (108 atoms): 56 s on one H100.", "rev-vdW-DF2 single point in our DFT code (108 atoms): 26 s on 16 vCPUs (AMD EPYC).", "rev-vdW-DF2 relaxation with a search for a lower electronic state in our DFT code (108 atoms): 111 s on 16 vCPUs (AMD EPYC 9755).", "r²SCAN+rVV10 spin–orbit single point in our DFT code (108 atoms): 15 s on one H200.", "r²SCAN+rVV10 spin–orbit single point with a search for a lower electronic state in our DFT code (108 atoms): 28 s on one H100."]}